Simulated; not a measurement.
{"series": "The resistivity of foreign atoms on the Al site of HfAl", "what_changes": "the foreign element", "about": "These values are gathered from the members' own records, and the series may have further members that aren't given here. A pair of members is compared in the methods that have both. The methods disagree on it if two put it in opposite orders, each by more than any stated margin, and it's otherwise too close to tell if one is within that margin. Signs are counted likewise. A percentage is null where the mean size is within the margin. Agreement between methods doesn't show that they're right.", "quantities": [{"quantity": "the added resistivity in the dilute limit, in µΩ·cm per at.%, as a mean over directions", "methods_and_checks": ["The cold residual resistivity of a lone relaxed defect, by plane-wave PAW DFT, with no spin–orbit coupling. This method passed its lab check on elemental metals. The main method differed from the measured residual resistivities of 67 solutes and vacancies, in 12 elemental metals, by 30% on average, where our limit for passing is 35%. The 6 vacancies were off by a factor of 1.6 on average (5 too high), and the 12 solutes in cobalt by a factor of 1.6 on average (11 too low). The worst was a magnetic solute, too low by a factor of 4.9 in r²SCAN, but within a quarter in three other functionals. The main method differed from 6 less certain values, among them Ru's only two, by a factor of 2.3 on average. We found no measurement for Rh, Ir or a compound."], "members": [{"member": "C off the middle of the Al site", "note": "In r²SCAN it's only metastable, since the same atoms are 0.42 eV lower as a pair: C in a hole 2.1 Å from a vacancy on the Al site.", "r²SCAN": 45.1, "PBEsol": 46.2, "RPBE": 45.8, "LAK": 43.3}, {"member": "N bound to a vacancy on the Al site", "note": "In r²SCAN it's only metastable, since the same atoms are 0.41 eV lower as a pair: N in a hole 2.1 Å from a vacancy on the Al site.", "r²SCAN": 56.0, "PBEsol": 59.0, "RPBE": 56.7, "LAK": 52.0}, {"member": "Cl bound to a vacancy on the Al site", "r²SCAN": 25.5, "PBEsol": 26.1, "RPBE": 25.8, "LAK": 24.8}], "agreement": {"margin": 0.1, "all methods": {"on_each_member's_sign": {"agree": 3, "disagree": 0}, "on_each_pair's_order": {"agree": 3, "disagree": 0}}, "PBEsol against r²SCAN": {"on_each_member's_sign": {"agree": 3, "disagree": 0}, "on_each_pair's_order": {"agree": 3, "disagree": 0}, "mean_difference": 1.57, "mean_absolute_difference_as_percent_of_the_mean_size": 3.7, "mean_absolute_difference_in_changes_between_members_as_percent_of_their_mean_size": 7.9}, "RPBE against r²SCAN": {"on_each_member's_sign": {"agree": 3, "disagree": 0}, "on_each_pair's_order": {"agree": 3, "disagree": 0}, "mean_difference": 0.567, "mean_absolute_difference_as_percent_of_the_mean_size": 1.3, "mean_absolute_difference_in_changes_between_members_as_percent_of_their_mean_size": 1.3}, "LAK against r²SCAN": {"on_each_member's_sign": {"agree": 3, "disagree": 0}, "on_each_pair's_order": {"agree": 3, "disagree": 0}, "mean_difference": -2.17, "mean_absolute_difference_as_percent_of_the_mean_size": 5.1, "mean_absolute_difference_in_changes_between_members_as_percent_of_their_mean_size": 10.8}}}]}